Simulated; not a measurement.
{"formula": "Rh4InSb3", "space_group": "Pm", "property": "relaxed structure and formation energy", "method": {"name": "r²SCAN", "program": "dft", "known_error": "On compounds other than oxides and halides in our tests, it missed measured formation enthalpies by 0.06 eV per atom and volumes by 1.6% on average. Its competing phases and elements may have used any of our builds. Put on one zero, their energies agreed within 0.13 meV per atom in nine of ten, but about one magnetic run in fifty ended in another state."}, "notes": ["A learned potential took the relaxation's first steps, and DFT finished it. No distortion of lower symmetry was looked for, except any that an order of spins or orbitals brings, so the crystal may be unstable against one.", "The values with spin–orbit coupling rest on a further run, with no atom moved. All the others leave it out.", "The hull is built from a list of measured and predicted phases of these elements, in the same method. Most of those were relaxed by a learned potential and then loosely by DFT, which in a few left the potential's cell as it was.", "In our tests the cohesive energies of 22 transition metals missed by 0.4 eV per atom on average, and a compound carries its elements' errors in proportion.", "The states at the Fermi level are averaged over about 0.1 eV.", "A label such as Rh1 counts that element's sites, in the structure's order.", "The formation energy is relative to fcc Rh, tetragonal In and rhombohedral Sb.", "Our list of phases has no other structure of this formula, so none was compared."], "structure": {"cell": {"a": 5.845, "b": 3.881, "c": 6.56, "beta": 89.99}, "sites": [["Rh", "1a", 0, 0, 0], ["Rh", "1a", 0.4918, 0, 0.0874], ["Rh", "1b", 0.0152, 0.5, 0.6035], ["Rh", "1b", 0.5023, 0.5, 0.5129], ["In", "1a", 0.7996, 0, 0.3891], ["Sb", "1a", 0.3013, 0, 0.7109], ["Sb", "1b", 0.1943, 0.5, 0.2215], ["Sb", "1b", 0.7054, 0.5, 0.8876]], "relaxed_in": "r²SCAN", "before_relaxation": {"source": "a guess, made by putting other elements into another crystal's structure, and relaxing or resizing it with learned potentials", "space_group": "Pm", "cell": {"a": 5.925, "b": 3.883, "c": 6.485, "beta": 90.03}, "sites": [["Rh", "1a", 0, 0, 0], ["Rh", "1a", 0.4921, 0, 0.0919], ["Rh", "1b", 0.0177, 0.5, 0.6092], ["Rh", "1b", 0.5042, 0.5, 0.5129], ["In", "1a", 0.8025, 0, 0.3944], ["Sb", "1a", 0.3025, 0, 0.7122], ["Sb", "1b", 0.1955, 0.5, 0.2214], ["Sb", "1b", 0.7059, 0.5, 0.8914]]}}, "values": {"formation_energy_eV_per_atom": -0.535, "energy_above_hull_meV_per_atom": 0, "cohesive_energy_eV_per_atom": 4.51, "band_gap_eV": 0.0, "states_at_fermi_level_per_eV_per_atom": 0.19, "unenhanced_sommerfeld_coefficient_mJ_per_K2_per_mol_of_atoms": 0.44, "density_g_per_cm3": 9.95, "volume_Å3_per_atom": 18.6, "magnetic_order": "none", "formation_energy_with_spin_orbit_eV_per_atom": -0.529, "band_gap_with_spin_orbit_eV": 0.0, "states_at_fermi_level_with_spin_orbit_per_eV_per_atom": 0.19, "dimensions_of_bonding": 3, "is_polar": true, "nearest_neighbours_Å": {"Rh–Sb": 2.59, "Rh–In": 2.67}, "neighbours": {"Rh1": "5 Sb (1 at 2.59, 2 at 2.68 and 2 at 2.70 Å), 1 In at 2.81 Å and 4 Rh (1 at 2.93, 1 at 3.03 and 2 at 3.25 Å)", "Rh2": "5 Sb (2 at 2.65, 1 at 2.71 and 2 at 2.75 Å), 1 In at 2.67 Å and 2 Rh at 2.93 and 3.03 Å", "Rh3": "4 Sb (1 at 2.60, 2 at 2.66 and 1 at 2.72 Å), 2 In at 2.71 Å and 4 Rh (1 at 2.91, 1 at 3.06 and 2 at 3.25 Å)", "Rh4": "4 Sb (2 at 2.61, 1 at 2.63 and 1 at 2.73 Å), 2 In at 2.73 Å and 2 Rh at 2.91 and 3.06 Å", "In": "6 Rh at 2.67 to 2.81 Å and 2 Sb at 3.21 Å", "Sb1": "6 Rh at 2.59 to 2.71 Å", "Sb2": "6 Rh at 2.63 to 2.75 Å and 2 In at 3.21 Å", "Sb3": "6 Rh at 2.60 to 2.73 Å [distorted trigonal prism]"}, "shortest_distances_of_other_pairs_Å": {"Sb–Sb": 3.27, "In–In": 3.88}, "lowest_mixture_of_other_formulas": [{"formula": "RhSb", "space_group": "Pnma", "share_of_atoms": 0.75, "formation_energy_eV_per_atom": -0.524, "structure_is_from": "the Materials Project"}, {"formula": "RhIn", "space_group": "Pm-3m", "share_of_atoms": 0.25, "formation_energy_eV_per_atom": -0.515, "structure_is_from": "the Materials Project"}], "energy_above_that_mixture_meV_per_atom": -13}, "notes_on_the_results": {"notes": ["The relaxed crystal is itself among the listed phases, one built by analogy with a form of Rh₄SnSb₃.", "No lower state came from starting with parallel spins."]}, "run_times": {"relaxation_and_ground_state": ["The learned potential PET-MAD, first guess at the structure, which DFT may not use (8 atoms): 12 s on 4 vCPUs (AMD EPYC).", "r²SCAN single point, 4 runs (8 atoms): from 13 s (216 k-points, light settings) to 33 s (216 k-points, spin-polarised, light settings) on 4 vCPUs (AMD EPYC), summing to 86 s.", "r²SCAN single point (8 atoms, 600 k-points): 15 s on 16 vCPUs (AMD EPYC).", "r²SCAN relaxation (8 atoms, 240 k-points, 6 steps): 20 s on 16 vCPUs (AMD EPYC).", "r²SCAN single point with band energies (8 atoms, 288 k-points, bands at 400 k-points): 16 s on 16 vCPUs (AMD EPYC).", "r²SCAN single point with density of states (8 atoms, 128 k-points, 1,024-point k-mesh for the density of states): 15 s on 16 vCPUs (AMD EPYC).", "r²SCAN+SOC single point with density of states (8 atoms, 128 k-points, 1,024-point k-mesh for the density of states): 44 s on 16 vCPUs (AMD EPYC).", "Together these used 36 vCPU-minutes."]}}